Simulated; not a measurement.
{"material": "amorphous SiO₂/largely crystalline HfO₂ with an oxide layer of 75% Tl and 25% Sc", "family": "dipole layers between amorphous silica and largely crystalline hafnia", "design": {"dopant": "Sc", "codopant": "Tl", "share": 75}, "added_cations_1e14_per_cm2": {"Sc": 1.81, "Tl": 5.44}, "method": "Learned potentials made this structure. NEP89 quenched the two films, and PET-MAD relaxed them, and then, with every mass set to 25 u, melted the middle of the stack at 5000 K, held it at 3200 K for 4.5 ps, cooled it to 1400 K in 9 ps and then to 100 K, and relaxed it. r²SCAN at 500 eV (PAW, Γ point, dipole correction) then relaxed it for up to 12 steps, towards 0.12 eV/Å. Atoms tagged 0 stayed where the potentials put them, and those tagged 2 moved as one body. The undoped stacks' and crystalline oxides' values were calculated beforehand in the DFT code, with the same PAW files. A threshold shift is the vacuum step of a blank, which is the same stack with a layer of HfO₂, less this stack's.", "check_against_measurements": "This method missed its check: for six elements, differences between mean shifts were 0.32 V off, where 0.25 was allowed and predicting no change gives 0.44. That supports a large change's direction, and not its size. The other quantities are unchecked. Measured with Sc alone, in other stacks: −0.05 V for a whole film of its oxide, with fixed charge taken out (Adachi et al., ECS Transactions 11(4), 157, 2007). No measured shift was compared for Tl.", "limits": "There is no silicon channel, gate metal or fixed charge, and the layer was put at the interface by hand. The potentials have no explicit long-range electrostatics. PET-MAD's energies favour large dipoles more than r²SCAN's do, so it probably exaggerates differences between layers. The slab's free faces can set its gap. The melt's height is fixed by an assumed volume for each oxide, which the added thickness mostly repeats.", "note": "This is one small glass. Its step scatters from glass to glass by 0.6 to 1.2 V, depending on the layer, so only the mean of many is a prediction. A state's shares are as the DFT code divides it among the atoms, and another division would give other shares.", "zero_of_the_shifts": "The blank only adds HfO₂ to HfO₂, which should shift nothing, yet its vacuum step lies 0.26 ± 0.05 V from that of the stack with no layer, for an unknown cause. So the zero of these shifts is unsure by about that much, and those from the blank were mostly more negative than the measured ones.", "threshold_shift_of_all_cells_V": {"mean": -1.043, "standard_error": 0.072, "cells": 125, "mean_from_the_stack_with_no_layer": -0.776}, "r2SCAN": {"vacuum_step_hafnia_less_silica_eV": 0.883, "slab_gap_eV": 3.131, "highest_filled_state_shares": {"O": 0.63, "Si": 0.0, "Hf": 0.04, "Tl": 0.32, "Sc": 0.01}, "lowest_empty_state_shares": {"O": 0.63, "Si": 0.3, "Hf": 0.0, "Tl": 0.07, "Sc": 0.0}, "threshold_shift_V": -2.472, "largest_force_left_eV_per_angstrom": 0.084, "dopants": {"Sc": {"effective_coordination_number": 4.68, "oxygen_bond_angstrom": 2.036, "share_of_its_oxygens_on_Si": 0.2, "share_of_its_oxygens_on_Hf": 0.8}, "Tl": {"effective_coordination_number": 3.84, "oxygen_bond_angstrom": 2.665, "share_of_its_oxygens_on_Si": 0.48, "share_of_its_oxygens_on_Hf": 0.52}}, "Si_O_Si_bridges": 46, "oxygens_on_one_Si": 4, "O_O_bonds": 0}, "structure_from_the_learned_potentials": {"cell_angstrom": [10.5, 10.5, 29.0], "elements": "O Si O O Si O O O O O O O Si Si O O Si Si O O Si O O O O O O Si Si O Si Si O Si Si Si O Si O O O Si Si O O O O O Si Si O O Si Si O O O O O O Si O O O O Si O O O O Si O O O O Hf O O Hf O O O O O O O Hf O O O O O O Hf O O O O Hf O O O Hf Hf O O Hf Hf O O O O O O O O Hf O Hf O Hf Hf O Hf O Hf O Hf O Hf Hf O Hf O O Hf O Hf Hf O O Hf O Hf O Tl O O O Tl Tl O O Tl Sc Tl Sc Tl", "tags": "11101010001001110000010010011111101100010101111100010010000101001011001012222211221111222121212211221211112221111112122212222121211121212221121111111111111111", "positions_angstrom": [[2.117, 6.591, 9.049], [2.045, 7.995, 12.001], [0.91, 1.87, 10.527], [10.174, 3.996, 5.226], [5.627, 1.28, 11.768], [6.128, 1.006, 5.703], [5.583, 1.57, 10.156], [4.032, 7.667, 8.327], [0.287, 7.834, 7.541], [8.171, 8.088, 7.891], [4.73, 10.46, 12.078], [9.475, 1.37, 5.617], [5.433, 10.312, 6.598], [3.128, 5.291, 9.233], [9.916, 8.523, 9.86], [9.535, 0.035, 11.525], [9.619, 8.668, 8.291], [2.504, 10.096, 6.859], [2.319, 4.42, 5.604], [2.261, 8.677, 6.057], [0.765, 8.012, 5.997], [6.902, 6.695, 10.026], [1.303, 0.606, 6.486], [10.314, 9.224, 5.386], [8.457, 8.219, 12.096], [5.412, 8.695, 6.28], [7.575, 3.194, 5.527], [2.141, 4.786, 11.945], [4.685, 8.913, 12.643], [4.542, 5.686, 9.912], [5.578, 6.354, 10.95], [8.483, 1.19, 11.191], [10.205, 4.203, 9.824], [4.936, 7.294, 7.023], [4.925, 4.112, 13.202], [0.075, 3.097, 10.984], [6.409, 2.52, 7.83], [6.594, 1.3, 8.891], [6.242, 6.45, 7.47], [2.471, 4.372, 10.394], [8.523, 5.543, 8.449], [9.705, 8.944, 11.427], [10.264, 0.127, 6.27], [8.037, 1.136, 9.607], [0.742, 4.012, 12.223], [3.323, 4.39, 12.958], [5.731, 5.276, 12.223], [5.668, 8.718, 13.863], [9.132, 2.937, 5.934], [0.816, 5.0, 5.858], [6.099, 10.469, 8.081], [3.122, 8.58, 13.059], [6.217, 2.586, 6.205], [9.75, 4.507, 8.323], [1.952, 6.388, 12.067], [9.269, 3.171, 7.538], [0.504, 5.069, 7.456], [4.152, 6.164, 6.146], [0.719, 6.55, 5.293], [5.078, 7.792, 11.498], [3.755, 4.588, 6.377], [6.644, 9.826, 17.754], [2.544, 9.824, 8.451], [3.454, 4.271, 7.94], [0.56, 8.56, 12.255], [7.463, 6.754, 8.463], [5.197, 2.63, 12.543], [7.174, 0.932, 12.122], [3.888, 0.28, 6.457], [4.923, 3.544, 5.878], [2.69, 8.184, 9.043], [9.679, 10.195, 7.733], [1.069, 9.751, 19.015], [2.803, 2.541, 21.754], [0.077, 2.532, 21.949], [4.207, 7.782, 22.245], [2.835, 0.784, 23.705], [8.087, 0.784, 23.706], [5.782, 3.968, 16.86], [7.626, 6.88, 17.645], [0.071, 6.029, 21.954], [8.081, 4.283, 23.72], [9.782, 5.977, 18.526], [6.536, 1.839, 16.9], [7.564, 4.528, 16.242], [10.406, 4.522, 16.499], [9.454, 4.279, 22.245], [2.831, 4.281, 23.715], [0.396, 0.778, 23.764], [9.178, 0.782, 20.157], [2.794, 6.027, 21.757], [6.853, 4.286, 18.972], [8.044, 6.027, 21.759], [8.897, 6.072, 16.377], [8.054, 2.543, 21.759], [0.078, 9.527, 21.946], [4.166, 4.276, 20.192], [4.089, 7.756, 20.145], [1.545, 2.532, 23.337], [8.084, 7.78, 23.71], [4.273, 2.577, 17.932], [5.642, 7.787, 23.774], [7.847, 6.15, 19.516], [8.026, 0.383, 16.675], [9.105, 2.631, 11.582], [6.614, 0.929, 19.717], [4.207, 4.283, 22.244], [6.796, 2.535, 23.342], [5.323, 9.532, 21.953], [10.416, 7.598, 16.529], [3.918, 9.79, 17.876], [1.958, 4.574, 18.856], [10.068, 0.822, 16.547], [9.258, 7.895, 20.087], [9.257, 4.155, 20.139], [0.392, 7.78, 23.769], [3.04, 2.8, 19.534], [5.647, 0.783, 23.767], [9.459, 7.778, 22.242], [5.64, 4.283, 23.773], [5.209, 0.77, 18.244], [4.213, 0.785, 22.241], [2.832, 7.78, 23.712], [6.791, 6.032, 23.345], [5.328, 2.536, 21.952], [7.792, 2.652, 19.695], [5.32, 6.035, 21.958], [2.976, 9.256, 19.516], [2.801, 9.53, 21.756], [0.078, 7.931, 18.463], [7.681, 9.43, 19.659], [4.558, 5.418, 17.582], [1.544, 9.528, 23.337], [2.01, 7.441, 18.715], [8.053, 9.53, 21.757], [10.384, 0.788, 18.548], [0.39, 4.279, 23.771], [9.464, 0.779, 22.239], [6.794, 9.532, 23.339], [9.063, 2.468, 18.167], [6.719, 7.749, 19.892], [1.54, 6.027, 23.341], [1.167, 2.243, 18.935], [0.049, 4.067, 18.462], [8.101, 10.067, 14.97], [0.692, 9.565, 15.154], [3.825, 0.816, 19.978], [9.074, 9.608, 18.119], [2.569, 8.576, 10.583], [5.405, 7.774, 16.678], [2.307, 5.805, 16.053], [8.326, 6.86, 14.646], [5.214, 4.127, 14.783], [9.327, 2.909, 14.973], [7.626, 8.524, 13.9], [8.672, 5.571, 12.511], [3.451, 5.97, 19.321], [2.834, 1.822, 9.298]]}, "structure_after_r2SCAN": {"cell_angstrom": [10.5, 10.5, 29.0], "elements": "O Si O O Si O O O O O O O Si Si O O Si Si O O Si O O O O O O Si Si O Si Si O Si Si Si O Si O O O Si Si O O O O O Si Si O O Si Si O O O O O O Si O O O O Si O O O O Si O O O O Hf O O Hf O O O O O O O Hf O O O O O O Hf O O O O Hf O O O Hf Hf O O Hf Hf O O O O O O O O Hf O Hf O Hf Hf O Hf O Hf O Hf O Hf Hf O Hf O O Hf O Hf Hf O O Hf O Hf O Tl O O O Tl Tl O O Tl Sc Tl Sc Tl", "tags": "11101010001001110000010010011111101100010101111100010010000101001011001012222211221111222121212211221211112221111112122212222121211121212221121111111111111111", "positions_angstrom": [[2.122, 6.584, 9.03], [2.015, 8.009, 11.998], [0.942, 1.901, 10.549], [10.174, 3.996, 5.226], [5.646, 1.333, 11.765], [6.128, 1.006, 5.703], [5.586, 1.599, 10.145], [4.032, 7.667, 8.327], [0.287, 7.834, 7.541], [8.171, 8.088, 7.891], [4.704, 10.537, 12.06], [9.475, 1.37, 5.617], [5.433, 10.312, 6.598], [3.14, 5.297, 9.232], [9.96, 8.535, 9.841], [9.596, 0.084, 11.479], [9.619, 8.668, 8.291], [2.504, 10.096, 6.859], [2.319, 4.42, 5.604], [2.261, 8.677, 6.057], [0.765, 8.012, 5.997], [6.9, 6.75, 10.001], [1.303, 0.606, 6.486], [10.314, 9.224, 5.386], [8.358, 8.352, 11.944], [5.412, 8.695, 6.28], [7.575, 3.194, 5.527], [2.183, 4.802, 11.954], [4.67, 8.967, 12.581], [4.559, 5.709, 9.875], [5.571, 6.426, 10.909], [8.504, 1.21, 11.17], [10.238, 4.21, 9.809], [4.936, 7.294, 7.023], [5.008, 4.211, 13.17], [0.094, 3.13, 10.994], [6.409, 2.52, 7.83], [6.594, 1.3, 8.891], [6.242, 6.45, 7.47], [2.504, 4.381, 10.4], [8.523, 5.543, 8.449], [9.697, 8.983, 11.386], [10.264, 0.127, 6.27], [8.042, 1.142, 9.586], [0.779, 4.037, 12.219], [3.385, 4.409, 12.938], [5.758, 5.368, 12.165], [5.697, 8.752, 13.754], [9.132, 2.937, 5.934], [0.816, 5.0, 5.858], [6.099, 10.469, 8.081], [3.112, 8.628, 13.015], [6.217, 2.586, 6.205], [9.75, 4.507, 8.323], [1.986, 6.402, 12.064], [9.269, 3.171, 7.538], [0.504, 5.069, 7.456], [4.152, 6.164, 6.146], [0.719, 6.55, 5.293], [5.018, 7.867, 11.394], [3.755, 4.588, 6.377], [6.94, 10.275, 17.639], [2.544, 9.824, 8.451], [3.454, 4.271, 7.94], [0.506, 8.519, 12.248], [7.463, 6.754, 8.463], [5.277, 2.705, 12.529], [7.189, 0.928, 12.083], [3.888, 0.28, 6.457], [4.923, 3.544, 5.878], [2.68, 8.179, 9.039], [9.679, 10.195, 7.733], [1.4, 10.308, 18.751], [3.208, 3.104, 21.542], [0.482, 3.095, 21.736], [4.612, 8.345, 22.032], [3.24, 1.347, 23.493], [8.492, 1.347, 23.493], [6.113, 4.45, 16.782], [7.961, 7.364, 17.454], [0.476, 6.592, 21.741], [8.486, 4.846, 23.507], [10.145, 6.518, 18.298], [6.917, 2.277, 16.728], [7.868, 5.021, 16.05], [10.761, 5.035, 16.3], [9.859, 4.842, 22.032], [3.236, 4.844, 23.502], [0.801, 1.34, 23.551], [9.595, 1.363, 19.925], [3.2, 6.59, 21.545], [7.22, 4.772, 18.768], [8.449, 6.59, 21.546], [9.246, 6.548, 16.204], [8.459, 3.106, 21.546], [0.483, 10.09, 21.733], [4.541, 4.819, 19.985], [4.446, 8.332, 19.917], [1.95, 3.095, 23.124], [8.489, 8.343, 23.497], [4.658, 3.097, 17.771], [6.048, 8.35, 23.562], [8.238, 6.665, 19.337], [8.272, 0.73, 16.436], [9.112, 2.656, 11.543], [7.006, 1.458, 19.545], [4.612, 4.846, 22.031], [7.201, 3.098, 23.129], [5.729, 10.094, 21.74], [10.703, 8.147, 16.287], [4.228, 10.36, 17.681], [2.31, 5.112, 18.733], [10.245, 1.316, 16.265], [9.646, 8.435, 19.87], [9.625, 4.732, 19.935], [0.798, 8.343, 23.557], [3.394, 3.342, 19.351], [6.052, 1.346, 23.554], [9.864, 8.341, 22.029], [6.045, 4.846, 23.56], [5.564, 1.282, 18.097], [4.618, 1.348, 22.028], [3.237, 8.343, 23.499], [7.196, 6.595, 23.132], [5.733, 3.099, 21.739], [8.202, 3.16, 19.501], [5.725, 6.598, 21.746], [3.29, 9.818, 19.314], [3.206, 10.093, 21.544], [0.426, 8.485, 18.221], [8.046, 9.94, 19.49], [4.892, 5.91, 17.412], [1.949, 10.09, 23.124], [2.348, 7.984, 18.504], [8.458, 10.093, 21.544], [10.715, 1.346, 18.256], [0.795, 4.842, 23.558], [9.869, 1.342, 22.026], [7.199, 10.095, 23.126], [9.485, 3.066, 17.97], [7.112, 8.258, 19.735], [1.945, 6.59, 23.128], [1.583, 2.75, 18.583], [0.426, 4.607, 18.272], [8.26, 10.325, 14.764], [0.827, 10.08, 14.817], [4.206, 1.356, 19.796], [9.4, 10.134, 17.91], [2.49, 8.586, 10.562], [5.678, 8.251, 16.629], [2.701, 6.296, 15.902], [8.636, 7.206, 14.432], [5.394, 4.351, 14.705], [9.51, 3.406, 14.911], [7.677, 8.76, 13.795], [8.685, 5.728, 12.487], [3.772, 6.526, 19.202], [2.837, 1.819, 9.336]]}, "run_times": ["melt and quench of 2 cells with the learned potential PET-MAD, 64 runs (158 atoms): 2,250 to 5,019 s each on 4 vCPUs (AMD EPYC, Intel Xeon).", "r²SCAN relaxation, 125 runs (158 atoms): 89 to 966 s each on 16 vCPUs (AMD EPYC, Intel Xeon).", "HSE06 single point, 4 runs (158 atoms): 521 to 695 s each on 16 vCPUs (AMD EPYC, Intel Xeon)."]}